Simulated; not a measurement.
{"material": "amorphous Ta₅₉Hf₂₉Al₁₂ oxide", "family": "amorphous high-κ oxides", "design": {"base": "Ta", "second": "Al", "second_percent": 12, "third": "Hf", "third_percent": 29, "fourth": null, "fourth_percent": 0, "nitrogen": 0}, "nominal_atomic_percent": {"Al": 3.71, "Hf": 8.96, "O": 69.09, "Ta": 18.24}, "method": "The learned potential PET-MAD-S 1.6 cooled 6 melts of about 100 atoms (starting temperature 4300 to 4500 K) at 94 to 99 K/ps, with its pressure corrected to DFT's, to 45% of their starting temperature, and then to 300 K in a few ps. r²SCAN+rVV10 then relaxed each glass's atoms and volume at 0 K. Springs kept the hot anions from pairing. So fast a quench leaves more disorder than a real glass has, and the composition may really crystallise or unmix. VASP then calculated the cells in r²SCAN+rVV10 at one k-point, without spin. A cell counts as relaxed if no force is over 0.15 eV/Å. A learned potential proposes how the ions follow a strain or a field, and directions in which it slides are pinned. That can leave one cell's modulus a fifth too high. The moduli are Voigt's averages, an upper bound. Neighbours are counted within 1.32 times the cation's usual distance to its three nearest anions, and their means are over the cations. The mean bond length averages each kind of bond's median. The formation energy is from the elements' crystals and molecules, whose runs had their own cutoff and k-meshes, with no correction. The electrons' responses are plain r²SCAN's. The spectrum is of independent electrons on a finer mesh, with the empty bands raised by HSE06's shift. Tauc's line is fitted where α is 30,000 to 200,000 per cm, and no gap is given where it ends well below the cells' lowest transitions. The index is at 633 nm, from ε∞ in a finite field, with that spectrum's dispersion.", "check_against_measurements": {"summary": "Against measurements on dense films and bulk glasses of oxides and oxynitrides, this method's mean error, and its root-mean-square error in a change, were: density 1% low and 5% (45 cases); Young's modulus 18% low and 21% (29 cases); index 1% high and 3% (34 cases); dielectric constant κ 3% low and 37% (76 cases); Tauc gap 13% low and 23% (31 cases, and 1 with no value). Over amorphous materials of all sorts, they were 1% high and 2% for 50 bond lengths, and 1% high and 13% for 53 coordination numbers. No formation energy or thermal conductivity was compared.", "properties": {"density": {"bar": "met", "least_change_taken_as_resolved": "12%"}, "Young's modulus": {"bar": "missed, with an error in a change of 21% (23% among films), against a bar of 11% and 64% for predicting no change", "least_change_taken_as_resolved": "26%"}, "refractive index": {"bar": "missed, with an error in a change of 4.1% among films, against a bar of 3.5% and 19% for predicting no change", "least_change_taken_as_resolved": "7%"}, "dielectric constant κ": {"bar": "missed, with an error in a change of 37% (45% among films), against a bar of 15% and 90% for predicting no change", "least_change_taken_as_resolved": "57%"}, "Tauc gap": {"bar": "missed, with an error in a change of 23%, against a bar of 9% and 39% for predicting no change", "least_change_taken_as_resolved": "26%"}, "mean bond length": {"bar": "missed, with an error in a change of 2.7% among films, against a bar of 2% and 22% for predicting no change", "least_change_taken_as_resolved": "4%"}, "mean coordination number": {"bar": "missed, with an error in a change of 13% (15% among films), against a bar of 10% and 69% for predicting no change", "least_change_taken_as_resolved": "17%"}}}, "density_g_per_cm3": {"mean": 7.762, "standard_error": 0.059, "cells": 6}, "youngs_modulus_gpa": {"mean": 110.913, "standard_error": 4.238, "cells": 6}, "refractive_index": {"mean": 2.053, "standard_error": 0.01, "cells": 4}, "static_dielectric_constant": {"mean": 15.567, "standard_error": 0.486, "cells": 4}, "tauc_gap_ev": {"mean": 4.826, "standard_error": 0.008, "cells": 4}, "mean_coordination": {"mean": 5.753, "standard_error": 0.033, "cells": 6}, "mean_bond_length_angstrom": {"mean": 2.001, "standard_error": 0.003, "cells": 6}, "formation_energy_ev_per_atom": {"mean": -3.219, "standard_error": 0.005, "cells": 6}, "reuss_lower_bound_on_youngs_modulus_gpa": 102.22, "neighbours": {"Al": {"O": {"number": 4.591, "median_distance_angstrom": 1.803}}, "Hf": {"O": {"number": 6.315, "median_distance_angstrom": 2.109}}, "O": {"Al": {"number": 0.243, "median_distance_angstrom": 1.803}, "Hf": {"number": 0.82, "median_distance_angstrom": 2.109}, "Ta": {"number": 1.51, "median_distance_angstrom": 1.974}}, "Ta": {"O": {"number": 5.709, "median_distance_angstrom": 1.974}}}, "spectrum": {"note": "Near and below the gap it includes the defect states that so fast a quench leaves.", "photon_energy_ev": [3.8, 4.3, 4.8, 5.3, 5.8, 6.3, 6.8, 7.3, 7.8], "epsilon_2": [0.0, 0.0, 0.031, 0.436, 1.664, 3.367, 4.429, 4.864, 4.865]}, "notes_on_the_results": {"remarks": ["HSE06's highest filled and lowest empty levels at Γ, which may be a defect's, lie 4.62, 4.89, 4.55, 4.69 eV apart in the cells. It puts the six levels on each side of the gap 1.08 eV further apart, on average, than r²SCAN does.", "Tauc's line is fitted to the cells' mean r²SCAN spectrum of independent electrons, raised by that much, where α is 30,000 to 200,000 cm⁻¹. α first reaches 10,000 cm⁻¹ at 4.95 eV and 100,000 cm⁻¹ at 5.55 eV.", "The cells' own indices are 2.079, 2.037, 2.039, 2.058, and those cells' mean density is 7.758 g/cm³."]}, "run_times": ["melt and quench on the learned potential PET-MAD-S 1.6 (with VASP's single points, to correct its pressure), 6 runs (100 to 101 atoms): 3,345 to 10,514 s each on 4 vCPUs (AMD EPYC, Intel Xeon).", "r²SCAN+rVV10 relaxation in VASP, 6 runs (100 to 101 atoms): 469 to 3,301 s each on 16 vCPUs (AMD EPYC, Intel Xeon).", "r²SCAN response to a field in VASP, 4 runs (100 to 101 atoms): 1,968 to 2,494 s each on 16 vCPUs (AMD EPYC).", "r²SCAN+rVV10 force constants in VASP, 4 runs (100 to 101 atoms): 452 to 869 s each on 16 vCPUs (AMD EPYC, Intel Xeon).", "r²SCAN+rVV10 elastic constants in VASP, 6 runs (100 to 101 atoms): 797 to 1,522 s each on 16 vCPUs (AMD EPYC, Intel Xeon).", "HSE06 levels in VASP, 4 runs (100 to 101 atoms): 258 to 340 s each on 16 vCPUs (AMD EPYC, Intel Xeon).", "r²SCAN optical spectrum in VASP, 4 runs (100 to 101 atoms): 563 to 813 s each on 16 vCPUs (AMD EPYC, Intel Xeon)."]}